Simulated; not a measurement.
{"formula": "SiC", "space_group": "P3m1", "property": "Bader charges", "method": {"name": "r²SCAN, with Bader's analysis of the density", "program": "our DFT code", "known_error": "In our tests on over 100 crystals, our DFT code's and VASP's mean charges of an element differed by 0.01 e in the median, and by about 0.3 e at most, in perchlorates, where our DFT code's match a calculation with all the electrons."}, "notes": ["A Bader charge is not an oxidation state: in a salt it's usually smaller, and in an alloy it also counts how the atoms share the space.", "Our own script averages the atoms' charges, and gives any maximum of the density on a bond between two like atoms of a non-metal or metalloid to those atoms.", "The remaining notes are on the crystal's structure and ground state.", "The gap in r²SCAN is typically 20 to 30% too narrow, by our tests."], "caution": "The crystal's structure or ground state is in some doubt; see the notes after the results.", "structure": {"cell": {"a": 3.079, "c": 35.243}, "sites": [["Si", "1a", 0, 0, 0], ["Si", "1a", 0, 0, 0.143], ["Si", "1a", 0, 0, 0.3572], ["Si", "1a", 0, 0, 0.5714], ["Si", "1a", 0, 0, 0.7143], ["Si", "1b", "1/3", "2/3", 0.0715], ["Si", "1b", "1/3", "2/3", 0.2857], ["Si", "1b", "1/3", "2/3", 0.4286], ["Si", "1b", "1/3", "2/3", 0.6429], ["Si", "1b", "1/3", "2/3", 0.8572], ["Si", "1c", "2/3", "1/3", 0.2143], ["Si", "1c", "2/3", "1/3", 0.5], ["Si", "1c", "2/3", "1/3", 0.7857], ["Si", "1c", "2/3", "1/3", 0.9286], ["C", "1a", 0, 0, 0.0536], ["C", "1a", 0, 0, 0.1965], ["C", "1a", 0, 0, 0.4109], ["C", "1a", 0, 0, 0.6249], ["C", "1a", 0, 0, 0.7679], ["C", "1b", "1/3", "2/3", 0.1252], ["C", "1b", "1/3", "2/3", 0.3392], ["C", "1b", "1/3", "2/3", 0.4822], ["C", "1b", "1/3", "2/3", 0.6966], ["C", "1b", "1/3", "2/3", 0.9109], ["C", "1c", "2/3", "1/3", 0.2679], ["C", "1c", "2/3", "1/3", 0.5536], ["C", "1c", "2/3", "1/3", 0.8392], ["C", "1c", "2/3", "1/3", 0.9822]], "relaxed_in": "r²SCAN", "starting_structure": "a measured one from the Crystallography Open Database"}, "values": {"mean_charges_e": {"Si": 2.88, "C": -2.88}, "mean_basin_volumes_Å3": {"Si": 4.3, "C": 16.4}}, "ground_state": {"method": "r²SCAN", "program": "our DFT code", "energy_above_hull_meV_per_atom": 0, "magnetic_order": "none"}, "notes_on_the_results": {"notes": ["The remaining notes are on the crystal's structure and ground state.", "Another structure of this formula is level with the crystal within the error of its estimate. The estimate rests on a stored DFT result in VASP's r²SCAN, shifted by a fit to the scale of our DFT code's r²SCAN. Only the shift depends on a structure that a learned potential relaxed."]}, "run_times": {"this_property": ["Our DFT code, r²SCAN single point with Bader charges (28 atoms, 144 k-points): 63 s on 4 vCPUs (AMD EPYC)."]}}